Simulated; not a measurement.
{"formula": "CuGaTeS", "space_group": "Cc", "property": "Pockels effect", "method": {"name": "r²SCAN perturbation theory for χ⁽²⁾, the Raman tensors, the Born charges and the vibrations at Γ, in a clamped cell at 0 K and at low optical frequency", "program": "The DFT code, with our own scripts for combining those by Veithen, Gonze and Ghosez's formula", "known_error": "In our tests on three crystals whose gaps in r²SCAN are under 1.5 eV, CdSe's r was 0.9 times the measured one, GaAs's 1.4 times, and CuCl's had the wrong sign."}, "notes": ["r is in Voigt's notation, with x along a, y along b and z normal to both. Symmetry gives the entries that aren't listed, and all change sign in the inverted crystal.", "Each largest value is over all polarisations of the light and directions of the field. The field's sense, which isn't given, is the one that makes r positive, and its parts' signs follow that.", "A field E changes the refractive index n by −n³rE/2.", "Copper's filled 3d levels lie too high in r²SCAN, which often makes the gap far too narrow, so the electrons' response may be several times too large.", "The electrons' and the ions' parts are given for the six largest entries only.", "The values leave out spin–orbit coupling.", "The remaining notes are on the crystal's structure and ground state.", "r²SCAN puts Cu's and Ag's filled d levels too high, so such a compound's gap is typically 0.6 to 1.1 eV too narrow, and can close."], "values": {"largest_r_pm_per_V": 6.57, "largest_n3r_pm_per_V": 195, "largest_n3r_over_the_permittivity_along_the_field_pm_per_V": 16.0, "of_the_largest_r": {"light_polarised": "at θ = 53° from z and φ = 0° from x", "field": "at θ = 47° from z and φ = 0° from x", "electrons_part_pm_per_V": 5.51, "ions_part_pm_per_V": 1.06, "clamped_permittivity_along_the_field": 12.2, "vibrations_that_give_most": [{"frequency_cm-1": 269, "part_pm_per_V": 1.01, "kinetic_energy": "79% on S and 18% on Cu"}, {"frequency_cm-1": 189, "part_pm_per_V": -0.6, "kinetic_energy": "51% on Ga, 34% on Te and 14% on S"}, {"frequency_cm-1": 292, "part_pm_per_V": 0.48, "kinetic_energy": "79% on S and 20% on Ga"}]}, "r_pm_per_V": {"r23": -4.01, "r42": -3.97, "r51": 3.79, "r13": 3.72, "r53": 2.34, "r31": 1.34, "r62": 1.05, "r11": 1.02, "r21": 0.67, "r33": -0.29}, "electrons_parts_pm_per_V": {"r23": -3.49, "r42": -3.39, "r51": 3.16, "r13": 3.27, "r53": 1.68, "r31": 1.68}, "ions_parts_pm_per_V": {"r23": -0.52, "r42": -0.58, "r51": 0.62, "r13": 0.45, "r53": 0.66, "r31": -0.34}, "refractive_indices_for_light_polarised": {"at θ = 68° from z and φ = 0° from x": 3.094, "along b": 3.106, "at θ = 22° from z and φ = 180° from x": 3.156}}, "structure": {"cell": {"a": 8.021, "b": 8.025, "c": 6.854, "beta": 124.91}, "sites": [["Cu", "4a", 0, 0.1517, 0], ["Ga", "4a", 0.0433, 0.3916, 0.4996], ["Te", "4a", 0.1456, 0.1189, 0.7502], ["S", "4a", 0.1524, 0.3752, 0.2495]], "relaxed_in": "r²SCAN", "starting_structure": "a calculated one from the Open Quantum Materials Database"}, "ground_state": {"method": "r²SCAN", "program": "dft", "energy_above_hull_meV_per_atom": 40, "magnetic_order": "none"}, "notes_on_the_results": {"notes": ["The electrons' response keeps r²SCAN's own gap, which is about 0.9 eV on its k-mesh, though a mesh can miss the band edges. The cell is clamped, as above its acoustic resonances, so the part that a piezoelectric strain adds is left out.", "The product n³r is largest for about the same light and field as r.", "The ratio of n³r to the clamped permittivity along the field is largest for about the same light and field as r."]}, "run_times": {"this_property": ["r²SCAN DFPT Raman tensors and χ⁽²⁾ with their ground state (8 atoms, 4×4×4 k-mesh, 384-point k-mesh for the density and further k-points of its own for the field's response): 13 min on 16 vCPUs (AMD EPYC).", "r²SCAN DFPT Γ-point phonons, permittivity and Born charges with their ground state (8 atoms, 128 k-points, further k-points of its own for the field's response): 3.0 min on 16 vCPUs (AMD EPYC).", "Together these used 4.2 vCPU-hours."]}}